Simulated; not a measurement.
{"formula": "Gd2SiAt2", "space_group": "P-3m1", "property": "refractive index and optical absorption", "method": {"name": "r²SCAN+rVV10 by independent particles, moved to HSE06's gap, without excitons, local fields, phonons or spin–orbit coupling", "program": "dft", "known_error": "In our test on PbTe, whose gap spin–orbit coupling nearly closes, this method falsely made it a solar cell of 28% efficiency."}, "notes": ["Spin–orbit coupling, which is left out, may change the gap and this spectrum.", "The remaining notes are on the crystal's structure and ground state.", "Nearly all the compounds of At from which the hull is built are copies of like elements' compounds, so a missing competing phase is likelier than usual.", "Spin–orbit coupling, left out unless a result names it, is strong in At. In our r²SCAN tests it raised four astatides' formation energies by 0.2 eV per At atom, lowered KAtF₄'s by as much, and narrowed the astatides' gaps by up to 0.9 eV.", "With spin–orbit coupling a gap in r²SCAN+rVV10 is usually too narrow, so it needn't be nearer the real one than the gap without.", "r²SCAN+rVV10 can choose the wrong magnetic order, or give one to a crystal that really has none."], "caution": "Some of these results are doubtful; see the notes after them.", "structure": {"cell": {"a": 4.275, "c": 10.904}, "sites": [["Gd", "2d", "1/3", "2/3", 0.1434], ["Si", "1a", 0, 0, 0], ["At", "2d", "1/3", "2/3", 0.6614]], "relaxed_in": "r²SCAN+rVV10", "starting_structure": "a guess, made by putting other elements into another crystal's structure, with its cell estimated from like compounds, by learned potentials and a fit to DFT's volumes"}, "values": {"refractive_index_at_long_wavelengths": 3.63, "electronic_permittivity": 13.2, "refractive_index_at_589_nm": 2.49, "refractive_index_at_589_nm_by_polarisation": {"across c": 1.97, "along c": 3.33}, "birefringence_at_long_wavelengths": 0.987, "birefringence_at_589_nm": 1.371, "abbe_number": null, "onset_of_direct_absorption_at_1_per_μm_eV": 0.72, "onset_above_band_gap_eV": 0.33, "onset_of_direct_absorption_at_10_per_μm_eV": 0.79, "direct_absorption_at_589_nm_per_μm": 24, "efficiency_of_an_ideal_solar_cell_0.5_μm_thick_by_direct_absorption_percent": 8.3}, "ground_state": {"method": "r²SCAN+rVV10", "program": "dft", "energy_above_hull_meV_per_atom": 0, "magnetic_order": "antiferromagnetic"}, "notes_on_the_results": {"notes": ["Spin–orbit coupling takes much of r²SCAN+rVV10's gap, so this spectrum, which lacks it, may be far from the real one.", "Every transition is moved up by 0.16 eV, which makes the least direct gap 0.40 eV, as in HSE06. That is also its band gap, to within 0.02 eV.", "The transition across r²SCAN+rVV10's least direct gap is forbidden or nearly so: its Kane energy 2|p|²/m is under 0.01 eV. The first transition at that point whose mean Kane energy is 1 eV or more lies 0.33 eV higher.", "Direct absorption that is under 1 per μm, but can still matter in a thick piece, begins at the least direct gap of 0.40 eV.", "Some polarisation reaches 1 per μm at 0.71 eV, and at 1.15 eV all of them do, a spread of 0.44 eV. By axis, it is first reached at 0.72 eV across c and 1.15 eV along c.", "Up to 7 eV, the mean ε₂, smoothed by 0.1 eV, has peaks of 13 at 0.9 eV, 7.3 at 4.3 eV and 8.5 at 6.0 eV.", "Light of 589 nm lies above the direct gap, so the index there is the real part of a complex one, which we haven't tested and which can change fast with the wavelength. The mean index doesn't rise from 656 nm to 486, where it is 2.68 and 2.45, so it has no Abbe number.", "Sunlight (AM1.5G) offers 67.0 mA/cm² above the band gap of 0.39 eV, of which a film 500 nm thick on a mirror, with no reflection at its front, absorbs 60.8. With only the radiative loss of a perfect absorber with that gap, a film's efficiency would be 8.3%.", "In a magnet one shift for all transitions is crude, and those within an ion's own shell, which colour many such crystals, are missing. Its magnetic order, with its orbitals, has less symmetry than the given structure, and so adds to any difference between polarisations. Domains, or warmth, would average that part out. Local fields would lower the index and the absorption most for light polarised perpendicular to its layers. In our tests on four layered semiconductors, that index less the one within the layers was 0.2 to 0.6 too high, so a large birefringence may be half the real one, and a small one many times too small or of the wrong sign. With At, spin–orbit coupling could lower the edge by anything from almost nothing to about 1.2 eV, and no value from this spectrum is corrected for that. If p, d or f levels of At form a band edge, spin–orbit coupling mixes them, which can brighten a weak or forbidden transition, though not one that parity forbids, and can shrink the spread between polarisations. r²SCAN+rVV10 misplaces the f levels of Gd, so the transitions from or to them are unreliable.", "The order of its spins splits polarisations that the given structure makes alike, so the spread of the onsets is unsure, and the birefringence may owe something to that order.", "The onsets share the error of HSE06's gap. In our tests on 27 semiconductors to which it gave under 1 eV, HSE06 missed the measured gap by 0.2 eV on average.", "The remaining notes are on the crystal's structure and ground state.", "In r²SCAN+rVV10, a gap as narrow as this crystal's is often half the real one, or less."]}, "run_times": {"this_property": ["HSE06 single point with band energies, 3 runs (10 atoms, 30 k-points, spin-polarised): from 81 s (bands at 6 k-points) to 2.9 min (bands at 9 k-points) on 16 vCPUs, summing to 5.8 min.", "PBEsol+U single point, 2 runs (10 atoms, 8 k-points, spin-polarised): 29 to 30 s each on 4 vCPUs (Intel Xeon).", "PBEsol+U search for the lowest filling of the orbitals (10 atoms, 8 k-points, spin-polarised, light settings): 99 s on 4 vCPUs (Intel Xeon).", "r²SCAN+rVV10 single point with independent-particle optics, 2 runs (10 atoms, 288 k-points, spin-polarised): 81 s (1 k-point for the optics, 62 empty bands) and 44 min (108 empty bands, k·p interpolation between the k-points) on 16 vCPUs (AMD EPYC).", "Together these used 14 vCPU-hours."]}}